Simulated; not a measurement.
{"formula": "Pb", "space_group": "Fm-3m", "property": "the elastic constants, and the bulk, shear and Young's moduli, in a hybrid", "method": {"name": "small strains in a hybrid, starting from the crystal as relaxed in r²SCANh", "program": "dft", "run_in": "r²SCANh", "in_general": "The crystal is strained slightly along each independent direction, in the hybrid that relaxed it and its own magnetic order. Each cell's atoms are relaxed on a coarse k-mesh, and r²SCAN's change of stress on a fine one corrects for that, except in a magnetic or correlated insulator, or where a strain nearly closes r²SCAN's gap. The moduli are Hill's means at 0 K. The DFT code relaxes the crystal and each strained cell's atoms, and gives the stresses. Our own scripts combine them and fit the constants.", "caveats": ["Those differ slightly, which adds to the error of any difference between the runs, and can by itself fail a check."]}, "caution": "Some of these results are doubtful; see the notes after them.", "structure": {"cell": {"a": 4.978}, "sites": [["Pb", "4a", 0, 0, 0]], "relaxed_in": "r²SCANh", "starting_structure": "a measured one from the Crystallography Open Database"}, "values": {"bulk_modulus_in_GPa": 46, "shear_modulus_in_GPa": null, "Young's_modulus_in_GPa": null}, "notes_on_the_results": {"notes": ["There are no reliable elastic constants in r²SCANh. The stiffness against some strain depends too strongly on the k-mesh. With 2,000 k-points on the coarse mesh in place of 1,331, the bulk and shear moduli are 46.1 and 8.3 GPa, and single strains' stiffnesses move by up to 51%.", "A linear fit to the stresses all the same gives, in GPa, C₁₁ = 55.7, C₁₂ = 41.3, C₄₄ = 19.7 (atoms relaxed under strains of about 2%). Hill's mean of those gives a bulk modulus of 46.1 GPa and a shear modulus of 13.2 GPa. These numbers may be far off, and don't count as results.", "Of them, the bulk modulus does hold on both meshes."], "on_the_method": {"caveats": ["There are no reliable elastic constants in r²SCANh. The stiffness against some strain depends too strongly on the k-mesh. With 2,000 k-points on the coarse mesh in place of 1,331, the bulk and shear moduli are 46.1 and 8.3 GPa, and single strains' stiffnesses move by up to 51%."]}}, "run_times": {"this_calculation": ["r²SCAN relaxation in a fixed cell for the elastic constants (1 atom, 23×23×23 k-mesh, 1 step): 5 s on 4 vCPUs (AMD EPYC).", "r²SCAN relaxation in a fixed cell for the elastic constants, 2 runs (1 atom, 23×23×23 k-mesh, 1 step): 8 s each on 16 vCPUs (Intel Xeon).", "r²SCANh relaxation in a fixed cell for the elastic constants, 2 runs (1 atom, 11×11×11 k-mesh, 1 step): 37 s to 1.9 min each on 16 vCPUs.", "r²SCAN single point for the elastic constants, 4 runs (1 atom): from 5 s (11×11×11 k-mesh) to 6 s (2,000 k-points) on 4 vCPUs (AMD EPYC), summing to 22 s.", "r²SCAN single point for the elastic constants, 2 runs (1 atom, 23×23×23 k-mesh): 11 s each on 4 vCPUs (AMD EPYC).", "r²SCANh single point for the elastic constants, 2 runs (1 atom, 2,000 k-points): 38 s to 2.5 min each on 16 vCPUs (Intel Xeon).", "Together these used 97 vCPU-minutes."]}}